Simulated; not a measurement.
{"material": "amorphous SiO₂/largely crystalline HfO₂ with an oxide layer of 50% Be and 50% P, at 3.6×10¹⁴ cations/cm²", "family": "thinner and thicker dipole layers between amorphous silica and largely crystalline hafnia", "design": {"dopant": "P", "codopant": "Be", "share": 50, "cations": 4}, "added_cations_1e14_per_cm2": {"Be": 1.81, "P": 1.81}, "method": "Learned potentials made this structure. NEP89 quenched the two films, and PET-MAD relaxed them, and then, with every mass set to 25 u, melted the middle of the stack at 5000 K, held it at 3200 K for 4.5 ps, cooled it to 1400 K in 9 ps and then to 100 K, and relaxed it. r²SCAN at 500 eV (PAW, Γ point, dipole correction) then relaxed it for up to 12 steps, towards 0.12 eV/Å. Atoms tagged 0 stayed where the potentials put them, and those tagged 2 moved as one body. The undoped stacks' and crystalline oxides' values were calculated beforehand in the DFT code, with the same PAW files. A threshold shift is the vacuum step of a blank, which is the same stack with a layer of HfO₂, less this stack's. In trials with P alone, at eight cations a cell, no chain of bonds joined the silica to the hafnia in 3 of 16 cells. The shift of such a cell is that of two separate faces with the oxide between them, and not of a bonded gate stack. The blank's layer has as many cations as this one. What HSE06 adds to the blank is taken from a blank with eight. No cell was tested for whether bonds still join the silica to the hafnia.", "check_against_measurements": "At this dose the method failed its check. With La, Al and Y, mean shifts from the blank were 0.165 V off, where predicting no shift gives 0.166, though the three came out in the measured order. From the stack with no layer, which wasn't the check's zero, they were 0.05 V off. The measured values were interpolated or scaled from other doses, and the other elements and quantities are unchecked at this one. No measured shift was compared for Be. No measured shift was compared for P.", "limits": "There is no silicon channel, gate metal or fixed charge, and the layer was put at the interface by hand. The potentials have no explicit long-range electrostatics. PET-MAD's energies favour large dipoles more than r²SCAN's do, so it probably exaggerates differences between layers. The slab's free faces can set its gap. The melt's height is fixed by an assumed volume for each oxide, which the added thickness mostly repeats.", "note": "This is one small glass. Its step scatters from glass to glass by 0.6 to 1.2 V, depending on the layer, so only the mean of many is a prediction. A state's shares are as the DFT code divides it among the atoms, and another division would give other shares.", "zero_of_the_shifts": "The blank only adds HfO₂ to HfO₂, which should shift nothing, yet its vacuum step lies 0.21 ± 0.05 V from that of the stack with no layer, for an unknown cause. So the zero of these shifts is unsure by about that much, and those from the blank were mostly more negative than the measured ones. This layer's mean shift is negative from the blank and positive from the stack with no layer, so the calculation doesn't show which way it moves a threshold.", "threshold_shift_of_all_cells_V": {"mean": -0.17, "standard_error": 0.089, "cells": 127, "mean_from_the_stack_with_no_layer": 0.041}, "r2SCAN": {"vacuum_step_hafnia_less_silica_eV": -1.339, "slab_gap_eV": 4.375, "highest_filled_state_shares": {"O": 0.95, "Si": 0.0, "Hf": 0.05, "Be": 0.0, "P": 0.0}, "lowest_empty_state_shares": {"O": 0.39, "Si": 0.0, "Hf": 0.61, "Be": 0.0, "P": 0.0}, "threshold_shift_V": -0.543, "largest_force_left_eV_per_angstrom": 0.058, "dopants": {"Be": {"effective_coordination_number": 3.19, "oxygen_bond_angstrom": 1.586, "share_of_its_oxygens_on_Si": 0.83, "share_of_its_oxygens_on_Hf": 0.33}, "P": {"effective_coordination_number": 3.96, "oxygen_bond_angstrom": 1.535, "share_of_its_oxygens_on_Si": 0.12, "share_of_its_oxygens_on_Hf": 0.88}}, "Si_O_Si_bridges": 40, "oxygens_on_one_Si": 16, "O_O_bonds": 0}, "structure_from_the_learned_potentials": {"cell_angstrom": [10.5, 10.5, 28.0], "elements": "O O Si O O O O Si O O O Si O O O Si O Si Si O O O O O O O Si O Si Si O O O Si O O Si O Si O Si O O O O Si O O Si O Si O O O O Si O O Si O O Si Si O O Si Si O Si Si O O O Hf O Hf O Hf Hf Hf Hf Hf O O O O O Hf O O O O O O O Hf O Hf O Hf O Hf O O Hf O Hf O Hf O O O Hf O O O O Hf O O O O O Hf O Hf Hf O O O Hf O Hf O O O O Hf O Hf O O O O Be O O O O O O O P P Be", "tags": "01110110011110011111010011011001010100000110011000001100011110110000110111122212122222121112121122212221112212111122212212121121121111112222212111111111111", "positions_angstrom": [[8.967, 6.445, 8.388], [2.342, 0.265, 12.12], [0.99, 1.259, 11.918], [5.138, 6.739, 9.945], [9.405, 0.626, 8.274], [8.61, 4.923, 13.013], [9.46, 5.282, 10.575], [9.169, 3.607, 6.519], [5.308, 5.463, 5.56], [8.403, 0.42, 10.805], [6.03, 7.177, 12.388], [6.415, 6.608, 10.942], [3.168, 8.149, 12.182], [7.286, 8.563, 8.152], [1.901, 3.538, 7.801], [1.98, 3.73, 13.849], [0.705, 8.85, 11.931], [2.033, 4.332, 9.196], [9.605, 0.045, 9.763], [2.694, 9.465, 9.889], [4.008, 9.13, 7.641], [3.632, 4.746, 9.371], [6.119, 5.39, 7.993], [0.86, 5.498, 9.061], [5.137, 0.099, 11.742], [9.495, 6.852, 15.299], [3.455, 10.267, 8.636], [8.712, 3.017, 11.101], [2.254, 9.232, 11.43], [6.698, 5.622, 6.441], [3.082, 10.198, 5.479], [0.442, 0.816, 10.421], [2.336, 0.606, 7.812], [10.469, 9.591, 13.194], [7.866, 4.524, 6.094], [10.285, 0.657, 12.851], [9.377, 0.523, 6.647], [7.292, 7.122, 6.085], [1.704, 3.716, 6.198], [3.676, 7.601, 5.345], [1.979, 0.696, 6.217], [1.491, 2.524, 12.826], [5.624, 4.123, 13.514], [3.804, 6.419, 7.525], [4.608, 0.813, 9.159], [7.704, 1.787, 11.336], [6.408, 2.046, 10.415], [8.884, 2.026, 6.195], [8.414, 7.812, 9.062], [9.402, 3.874, 8.104], [4.685, 5.792, 8.716], [0.396, 0.261, 6.07], [1.857, 3.41, 10.483], [4.68, 9.486, 14.214], [2.661, 4.949, 5.635], [9.754, 5.168, 9.009], [0.123, 4.007, 5.837], [6.889, 5.051, 11.021], [8.717, 8.278, 15.201], [7.307, 1.967, 12.904], [7.662, 7.484, 10.443], [7.172, 8.71, 6.518], [8.369, 4.557, 11.474], [4.049, 2.307, 11.587], [8.358, 9.813, 6.149], [4.127, 9.036, 6.024], [3.829, 6.07, 5.942], [2.122, 2.226, 5.641], [6.506, 2.891, 14.0], [4.994, 1.315, 10.676], [5.762, 9.239, 5.852], [9.576, 8.919, 9.496], [7.551, 4.23, 18.9], [7.263, 3.289, 17.227], [0.375, 1.251, 18.566], [3.786, 9.273, 21.12], [0.285, 5.392, 22.6], [2.034, 1.436, 22.224], [4.285, 0.734, 13.473], [7.282, 4.029, 21.13], [6.763, 8.432, 17.154], [2.035, 6.688, 22.228], [9.025, 5.439, 20.649], [7.287, 7.836, 22.655], [9.022, 0.188, 20.637], [0.284, 7.834, 22.651], [3.764, 9.522, 19.029], [0.284, 4.026, 21.126], [5.58, 10.004, 16.928], [5.234, 4.68, 16.605], [8.556, 1.774, 17.548], [5.537, 8.158, 20.839], [7.275, 9.774, 18.882], [2.033, 5.438, 20.645], [1.756, 3.649, 17.126], [9.301, 4.967, 14.813], [7.282, 2.584, 22.653], [7.284, 9.275, 21.12], [9.031, 2.912, 20.837], [9.096, 5.725, 18.586], [9.034, 8.158, 20.836], [0.283, 9.274, 21.122], [7.279, 0.142, 22.594], [0.185, 4.055, 19.021], [4.576, 7.748, 13.471], [0.244, 9.329, 19.003], [9.03, 1.438, 22.222], [5.533, 2.912, 20.839], [1.988, 10.399, 18.586], [5.536, 5.44, 20.647], [3.328, 1.374, 18.013], [3.062, 5.922, 16.953], [0.019, 2.731, 17.359], [5.635, 2.287, 17.695], [3.786, 0.139, 22.593], [2.036, 2.909, 20.834], [0.285, 2.582, 22.646], [9.16, 10.417, 18.394], [5.532, 0.189, 20.635], [3.785, 7.833, 22.651], [5.476, 1.8, 14.64], [2.035, 8.159, 20.836], [7.602, 3.468, 15.132], [5.536, 6.688, 22.233], [9.217, 4.386, 16.847], [3.75, 3.174, 17.168], [5.532, 1.434, 22.223], [7.799, 7.065, 18.174], [3.61, 4.11, 18.912], [0.276, 0.141, 22.593], [5.194, 0.438, 18.511], [0.989, 9.61, 14.486], [1.842, 5.252, 18.514], [0.476, 1.318, 15.805], [4.292, 6.147, 14.794], [8.826, 9.252, 16.587], [7.281, 5.392, 22.611], [9.033, 6.689, 22.232], [3.781, 2.581, 22.653], [3.784, 4.025, 21.127], [2.031, 0.186, 20.64], [5.158, 7.205, 16.942], [3.784, 5.391, 22.602], [0.388, 6.541, 18.3], [2.991, 3.455, 11.52], [9.128, 8.954, 13.778], [3.214, 3.567, 14.945], [1.859, 9.885, 16.66], [0.637, 4.347, 14.493], [7.132, 7.977, 15.236], [2.979, 4.522, 12.781], [2.714, 0.889, 14.826], [1.505, 0.228, 15.449], [4.461, 6.015, 16.364], [4.206, 4.47, 13.905]]}, "structure_after_r2SCAN": {"cell_angstrom": [10.5, 10.5, 28.0], "elements": "O O Si O O O O Si O O O Si O O O Si O Si Si O O O O O O O Si O Si Si O O O Si O O Si O Si O Si O O O O Si O O Si O Si O O O O Si O O Si O O Si Si O O Si Si O Si Si O O O Hf O Hf O Hf Hf Hf Hf Hf O O O O O Hf O O O O O O O Hf O Hf O Hf O Hf O O Hf O Hf O Hf O O O Hf O O O O Hf O O O O O Hf O Hf Hf O O O Hf O Hf O O O O Hf O Hf O O O O Be O O O O O O O P P Be", "tags": "01110110011110011111010011011001010100000110011000001100011110110000110111122212122222121112121122212221112212111122212212121121121111112222212111111111111", "positions_angstrom": [[8.967, 6.445, 8.388], [2.282, -0.222, 12.192], [0.897, 0.725, 12.005], [5.167, 6.736, 9.932], [9.405, 0.626, 8.274], [8.525, 4.573, 13.008], [9.449, 5.161, 10.584], [9.169, 3.607, 6.519], [5.308, 5.463, 5.56], [8.327, 0.276, 10.695], [5.99, 6.898, 12.406], [6.444, 6.521, 10.908], [3.18, 7.702, 12.005], [7.286, 8.563, 8.152], [1.901, 3.538, 7.801], [1.838, 3.192, 13.848], [0.711, 8.352, 11.729], [2.025, 4.335, 9.197], [9.584, -0.039, 9.718], [2.723, 9.351, 9.851], [4.008, 9.13, 7.641], [3.624, 4.755, 9.372], [6.119, 5.39, 7.993], [0.86, 5.498, 9.061], [5.074, -0.086, 11.724], [9.451, 6.162, 15.332], [3.455, 10.267, 8.636], [8.64, 2.847, 11.026], [2.264, 8.828, 11.315], [6.698, 5.622, 6.441], [3.082, 10.198, 5.479], [0.422, 0.591, 10.461], [2.336, 0.606, 7.812], [10.451, 8.915, 13.07], [7.866, 4.524, 6.094], [10.198, -0.004, 12.836], [9.377, 0.523, 6.647], [7.292, 7.122, 6.085], [1.704, 3.716, 6.198], [3.676, 7.601, 5.345], [1.979, 0.696, 6.217], [1.294, 2.048, 12.803], [5.46, 3.538, 13.396], [3.804, 6.419, 7.525], [4.608, 0.813, 9.159], [7.654, 1.612, 11.298], [6.288, 1.977, 10.551], [8.884, 2.026, 6.195], [8.414, 7.812, 9.062], [9.402, 3.874, 8.104], [4.685, 5.792, 8.716], [0.396, 0.261, 6.07], [1.756, 3.426, 10.459], [4.561, 8.855, 14.13], [2.661, 4.949, 5.635], [9.754, 5.168, 9.009], [0.123, 4.007, 5.837], [6.901, 4.96, 10.934], [8.649, 7.554, 15.117], [7.378, 1.591, 12.894], [7.669, 7.462, 10.459], [7.172, 8.71, 6.518], [8.34, 4.384, 11.426], [3.791, 2.044, 11.526], [8.358, 9.813, 6.149], [4.127, 9.036, 6.024], [3.829, 6.07, 5.942], [2.122, 2.226, 5.641], [6.399, 2.378, 13.931], [4.894, 1.194, 10.724], [5.762, 9.239, 5.852], [9.614, 8.855, 9.437], [7.352, 3.278, 18.812], [7.066, 2.393, 17.131], [0.204, 0.322, 18.453], [3.586, 8.263, 21.032], [0.084, 4.382, 22.512], [1.833, 0.426, 22.136], [4.19, 0.14, 13.496], [7.081, 3.019, 21.042], [6.654, 7.548, 17.053], [1.834, 5.679, 22.14], [8.824, 4.429, 20.561], [7.086, 6.827, 22.567], [8.822, -0.822, 20.549], [0.084, 6.824, 22.563], [3.562, 8.55, 18.944], [0.083, 3.016, 21.038], [5.362, 9.044, 16.834], [5.025, 3.785, 16.536], [8.382, 0.89, 17.428], [5.336, 7.148, 20.752], [7.084, 8.835, 18.781], [1.832, 4.428, 20.557], [1.598, 2.727, 17.009], [9.156, 4.316, 14.822], [7.081, 1.574, 22.565], [7.083, 8.265, 21.033], [8.83, 1.902, 20.749], [8.938, 4.782, 18.521], [8.833, 7.149, 20.748], [0.082, 8.264, 21.034], [7.078, -0.868, 22.507], [0.02, 3.081, 18.94], [4.418, 7.118, 13.422], [0.041, 8.393, 18.91], [8.829, 0.428, 22.135], [5.332, 1.902, 20.751], [1.798, 9.436, 18.5], [5.335, 4.431, 20.559], [3.142, 0.422, 17.961], [2.912, 5.099, 16.934], [-0.161, 1.826, 17.26], [5.469, 1.329, 17.604], [3.585, -0.871, 22.506], [1.835, 1.899, 20.746], [0.084, 1.572, 22.558], [8.984, 9.542, 18.332], [5.331, -0.821, 20.547], [3.584, 6.823, 22.563], [5.454, 1.206, 14.582], [1.834, 7.149, 20.748], [7.418, 2.955, 15.105], [5.335, 5.678, 22.145], [9.086, 3.514, 16.802], [3.579, 2.202, 17.063], [5.331, 0.425, 22.136], [7.696, 6.144, 18.023], [3.422, 3.124, 18.812], [0.075, -0.869, 22.505], [4.996, -0.527, 18.423], [1.078, 8.897, 14.273], [1.68, 4.295, 18.428], [0.318, 0.434, 15.7], [4.18, 5.433, 14.786], [8.697, 8.495, 16.507], [7.08, 4.382, 22.523], [8.832, 5.679, 22.144], [3.58, 1.571, 22.565], [3.584, 3.015, 21.039], [1.83, -0.824, 20.553], [5.083, 6.28, 16.969], [3.583, 4.381, 22.514], [0.229, 5.59, 18.286], [2.823, 3.228, 11.487], [9.163, 8.206, 13.706], [3.105, 2.854, 14.842], [1.693, 8.983, 16.548], [0.503, 3.738, 14.55], [7.067, 7.21, 15.112], [2.782, 4.124, 12.852], [2.672, 0.211, 14.972], [1.434, -0.572, 15.39], [4.313, 5.158, 16.345], [4.067, 3.892, 13.889]]}, "run_times": ["melt and quench of 2 cells with the learned potential PET-MAD, 64 runs (155 atoms): 3,953 to 5,178 s each on 4 vCPUs (AMD EPYC).", "r²SCAN relaxation, 128 runs (155 atoms): 99 to 904 s each on 16 vCPUs (AMD EPYC, Intel Xeon).", "HSE06 single point, 3 runs (155 atoms): 358 to 512 s each on 16 vCPUs (AMD EPYC)."]}